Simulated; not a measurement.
{"formula": "CsMgZn3P3", "space_group": "Pmm2", "property": "electric field gradients and quadrupole couplings", "method": {"name": "r²SCAN", "program": "dft", "known_error": "In our tests on 74 crystals, 83 quadrupole couplings of various elements lay typically 10% from the measured ones, and within 25% four times in five, though small ones can be far off."}, "notes": ["The gradients are for atoms at rest. Vzz is the tensor's principal value of largest size. A coupling is the size of eQVzz/h, for the isotope's tabulated quadrupole moment Q (Stone, IAEA, INDC(NDS)-0833, 2021). A site's number counts its element's sites in the structure's order."], "caution": "Some of these results are doubtful; see the notes after them.", "structure": {"cell": {"a": 4.078, "b": 4.179, "c": 10.462}, "sites": [["Cs", "1a", 0, 0, 0], ["Mg", "1c", 0.5, 0, 0.3558], ["Zn", "1b", 0, 0.5, 0.3481], ["Zn", "1b", 0, 0.5, 0.6561], ["Zn", "1c", 0.5, 0, 0.656], ["P", "1a", 0, 0, 0.5075], ["P", "1d", 0.5, 0.5, 0.2278], ["P", "1d", 0.5, 0.5, 0.7748]], "relaxed_in": "r²SCAN", "starting_structure": "a calculated one from the Open Quantum Materials Database"}, "values": {"sites": {"Cs": {"Vzz_1e21_V_per_m2": -4.16, "asymmetry": 0.1, "isotope": "133Cs", "quadrupole_coupling_size_MHz": 0.345, "highest_NQR_line_MHz": 0.074}, "Mg": {"Vzz_1e21_V_per_m2": -1.47, "asymmetry": 0.53, "isotope": "25Mg", "quadrupole_coupling_size_MHz": 7.06, "highest_NQR_line_MHz": 2.02}, "Zn1": {"Vzz_1e21_V_per_m2": -8.14, "asymmetry": 0.24, "Vzz_axis": "along a", "isotope": "67Zn", "quadrupole_coupling_size_MHz": 24.0, "highest_NQR_line_MHz": 7.13}, "Zn2": {"Vzz_1e21_V_per_m2": -6.59, "asymmetry": 0.42, "Vzz_axis": "along a", "isotope": "67Zn", "quadrupole_coupling_size_MHz": 19.4, "highest_NQR_line_MHz": 5.64}, "Zn3": {"Vzz_1e21_V_per_m2": -4.77, "asymmetry": 0.6, "Vzz_axis": "along b", "isotope": "67Zn", "quadrupole_coupling_size_MHz": 14.1, "highest_NQR_line_MHz": 3.97}, "P1": {"Vzz_1e21_V_per_m2": -2.17, "asymmetry": 0.99}, "P2": {"Vzz_1e21_V_per_m2": 4.53, "asymmetry": 0.94}, "P3": {"Vzz_1e21_V_per_m2": -2.42, "asymmetry": 0.39}}}, "ground_state": {"method": "r²SCAN", "program": "dft", "energy_above_hull_meV_per_atom": 6, "magnetic_order": "none"}, "notes_on_the_results": {"notes": ["Where the asymmetry is near 1, Vzz's sign and axis say little.", "The remaining notes are on the crystal's structure and ground state.", "At its size, the gap in r²SCAN is typically 20 to 40% too narrow, by our tests, and can be under half the real one."]}, "run_times": {"this_property": ["r²SCAN single point with electric field gradients (8 atoms, 240 k-points): 22 s on 4 vCPUs (Intel Xeon)."]}}